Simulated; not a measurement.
{"formula": "LiCu3HfSe4", "space_group": "P-43m", "property": "band gap", "method": {"name": "HSE06, without phonons or spin–orbit coupling, but for the values that name the coupling", "program": "dft", "known_error": "In our tests on nine compounds of Cu with an early transition metal, HSE06 was usually too wide, by 0.3 eV on average, and in two such oxides of Ag it was within 0.25."}, "notes": ["The change that spin–orbit coupling makes to the gap is from HSE06 made self-consistent with it."], "structure": {"cell": {"a": 5.796}, "sites": [["Li", "1a", 0, 0, 0], ["Cu", "3c", 0, 0.5, 0.5], ["Hf", "1b", 0.5, 0.5, 0.5], ["Se", "4e", 0.2514, 0.2514, 0.2514]], "relaxed_in": "r²SCAN", "starting_structure": "a calculated one, made by putting other elements into a structure from the Materials Project or the Crystallography Open Database and relaxing it with the learned potential PET-OMat"}, "values": {"band_gap_eV": 2.75, "gap_type": "indirect", "valence_top_at": "R", "conduction_bottom_at": "Γ", "least_direct_gap_eV": 2.9, "least_direct_gap_at": "Γ", "band_gap_with_spin_orbit_eV": 2.72, "least_direct_gap_with_spin_orbit_eV": 2.87}, "ground_state": {"method": "r²SCAN", "program": "dft", "energy_above_hull_meV_per_atom": 23, "band_gap_eV": 1.96, "band_gap_with_spin_orbit_eV": 1.95, "magnetic_order": "none"}, "run_times": {"this_property": ["HSE06 single point with band energies, 2 runs (9 atoms): 6 s (3×3×3 k-mesh, bands at 1 k-point) and 25 s (54 k-points, bands at 2 k-points) on 16 vCPUs.", "HSE06+SOC single point with band energies (9 atoms, 3×3×3 k-mesh, bands at 1 k-point): 88 s on 16 vCPUs (Intel Xeon).", "Together these used 32 vCPU-minutes."]}}